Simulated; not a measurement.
{"formula": "Ta5Mo4Cr", "space_group": "P4/mmm", "property": "optical response and colour of a metal", "method": {"name": "r²SCAN", "program": "dft", "known_error": "In our tests on 21 metals, its reflectance near 633 nm missed the measured one by 4 percentage points in the median, but by 19 to 28 in copper, TiN and AuAl₂, and in an earlier test by 38 in VN."}, "notes": ["The spectrum is that of independent particles, without local fields or spin–orbit coupling. The free electrons' damping isn't calculated, but taken as 0.1 eV. The transitions between bands are smeared by 0.1 eV, and their lifetimes, which would smooth peaks and dips, are left out.", "A reflectance is a flat surface's at normal incidence, and the colour is that of its mirror reflection in daylight. They and ε are means over polarisations. The film is free-standing and has that mean ε, and the sunlight is AM1.5G. The sphere is far smaller than the wavelength, and a value for a range is a mean over photon energy. The dip is the lowest clear local minimum from 390 to 750 nm, and its place is only rough.", "These are the figures of the magnetic order that is given, and can change much with that order. The plasma energy and colour can be far off if the moments are false.", "The lowest plasmon is taken as the first energy at which ε₁ rises through zero with an ε₂ under 2, or under 5 if that zero is sharp. The strongest peak of energy loss can lie far higher. Over 8 eV ε₁ often grazes zero, so the plasmon can be many eV wide, and another zero could have counted. Its energy hasn't been tested against measurement.", "The remaining notes are on the crystal's structure and ground state.", "r²SCAN puts the magnetic metals Cr, Fe and Co too low in energy beside many of their compounds, so one that has been made can seem unstable, most of all where that element is among its competing phases.", "r²SCAN can give a metal moments that are too large, or that the real one lacks, and can choose the wrong order."], "structure": {"cell": {"a": 3.196, "c": 15.971}, "sites": [["Ta", "1a", 0, 0, 0], ["Ta", "2g", 0, 0, 0.2025], ["Ta", "2g", 0, 0, 0.4041], ["Mo", "2h", 0.5, 0.5, 0.1012], ["Mo", "2h", 0.5, 0.5, 0.3039], ["Cr", "1d", 0.5, 0.5, 0.5]], "relaxed_in": "r²SCAN", "starting_structure": "a calculated one from the Alexandria database"}, "values": {"unscreened_plasma_energy_of_free_electrons_eV": 6.79, "least_unscreened_plasma_energy_over_polarisations_eV": 5.88, "polarisation_of_plasmon_and_onset": "across c", "lowest_plasmon_eV": 14.94, "interband_onset_eV": null, "reflectance_percent": {"450 nm": 51, "550 nm": 49, "633 nm": 53, "650 nm": 54}, "permittivity_at_633_nm": {"ε1": -1.4, "ε2": 17}, "dip_in_reflectance": {"wavelength_nm": 530, "reflectance_percent": 49}, "interband_ε2": {"0.5 eV": 73, "0.75 eV": 36, "1 eV": 32, "1.25 eV": 29, "1.5 eV": 18, "2 eV": 17, "3 eV": 20, "5 eV": 18}, "plasmonic_quality_−ε1/ε2_at_633_nm": 0.08, "colour_CIELAB": {"L*": 76, "a*": 3, "b*": -1, "C*": 3}, "sunlight_absorbed_by_an_opaque_piece_percent": 35, "daylight_through_a_10_nm_film_percent": 25, "width_of_hyperbolic_range_eV": 0.0, "absorption_of_a_small_sphere_in_water_um2_per_um3": {"400 to 700 nm": 13, "700 to 1350 nm": 4.7}, "mean_interband_ε2_from_800_to_2500_nm": 34}, "ground_state": {"method": "r²SCAN", "program": "dft", "energy_above_hull_meV_per_atom": 41, "magnetic_order": "ferromagnetic"}, "notes_on_the_results": {"notes": ["The free electrons' plasma energy is 6.79 eV (7.2 across c and 5.9 along c). The plasmon is given for light polarised across c, where the crystal conducts best. That polarisation's ε₁ first rises through zero at 2.04 eV, but with an ε₂ of 17 that is too damped to count as a plasmon. The lowest zero that is sharp, or has little loss, is the plasmon at 14.94 eV.", "Up to 8 eV, the mean ε₂ of the transitions between bands has a local peak of 21 at 4.3 eV. For light polarised across c, the ε₂ of the transitions between bands is already over 1 at 0.3 eV, the lowest energy that is looked at, so no onset is given. A clear window, in which it stays under 1 just above the plasmon, is looked for only where the plasmon lies under 5 eV.", "The absorption of a small sphere of it in water has no strong, clear peak between 0.5 and 5 eV, but rises to 30 μm² per μm³ by 5 eV. The sphere's plasmon needs ε₁ near −3.5 and a small ε₂.", "From 4.22 eV to 4.33 eV, ε₁ is negative for one polarisation and positive for another. But to count as hyperbolic it has to be larger in size than ε₂ in both, and no such range is 0.05 eV wide. Within that stretch it comes nearest at 4.29 eV, where ε is −0.74 + 20i across c and 0.89 + 22i along c."]}, "run_times": {"this_property": ["r²SCAN single point with independent-particle optics (10 atoms, 512 k-points, 128-point k-mesh for the optics, 170 bands, k·p interpolation between the k-points, spin-polarised): 3.5 min on 4 vCPUs (AMD EPYC)."]}}